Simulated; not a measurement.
{"formula": "ZnGeO3", "space_group": "R3c", "property": "surface energy and band edges", "of": {"face": "(1 1 -2 0)", "termination": "O, with O at 0.09 Å and O at 0.41 Å beneath it as cut"}, "method": {"name": "r²SCAN on a slab, with HSE06 for the band edges that are marked so", "program": "dft", "known_error": "In our tests on ten faces, ionisation energies were on average 0.4 eV off in HSE06 and 0.8 in r²SCAN, and up to 1.1 and 1.7 too low (MgO), and seven faces' affinities 0.3 and 0.4 eV off on average, and up to 0.9 and 1.2; the surface energy is untested."}, "notes": ["The band edges are the crystal's own, and leave out the face's states in the gap.", "The cut breaks 10.6 Ge–O (1.87 to 1.95 Å) and 10.6 Zn–O (1.97 to 2.28 Å) bonds per nm², for the two new faces together.", "The slab is bare and stoichiometric. A learned potential (PET-OMat) chose its cut and starting positions, from which r²SCAN relaxed it, with its middle held. A reconstruction may have been missed.", "The remaining notes are on the crystal's structure and ground state.", "The gap of an oxide of Zn, Cd, In or tetravalent Sn in r²SCAN is often half the real one."], "structure": {"cell": {"a": 5.016, "c": 13.051}, "sites": [["Zn", "6a", 0, 0, 0], ["Ge", "6a", 0, 0, 0.2238], ["O", "18b", 0.0542, 0.345, 0.2967]], "relaxed_in": "r²SCAN", "starting_structure": "a calculated one from the Open Quantum Materials Database", "slab": {"atoms": 70, "thickness_A": 17.6, "surface_cell": {"a": 5.23, "b": 7.24, "gamma": 86.7}}}, "values": {"surface_energy_J_per_m2": 1.32, "ionisation_energy_eV": 8.22, "electron_affinity_eV": 5.76, "ionisation_energy_hse06_eV": 9.15, "electron_affinity_hse06_eV": 5.47, "gap_at_face_eV": 1.47, "filled_surface_states_above_valence_top_eV": 0.99, "tensile_surface_stress_averaged_over_directions_N_per_m": 2.8, "outer_atoms_move_out_from_slab_middle_A": {"O": -0.08}}, "ground_state": {"method": "r²SCAN", "program": "dft", "energy_above_hull_meV_per_atom": 81, "magnetic_order": "none"}, "notes_on_the_results": {"notes": ["Relaxing forms new Zn–O bonds of 1.96 Å in place of severed ones.", "The remaining notes are on the crystal's structure and ground state.", "Another structure of this formula, one from the Materials Project in space group R-3, lies 65 meV per atom below the crystal."]}, "run_times": {"this_property": ["The learned potential PET-OMat, first guess at the structure, which DFT may not use (10 atoms): 9 s on 4 vCPUs (Intel Xeon).", "The learned potential PET-OMat, screening and relaxations of candidate slabs, 6 runs (at most 128 atoms): from 74 s (1 face) to 7.0 min (13 faces) on 16 vCPUs (AMD EPYC), summing to 15 min.", "r²SCAN relaxation in a fixed cell, 2 runs (12 k-points, cell with vacuum): 35 s (50 atoms, 7 steps) and 44 s (70 atoms, 8 steps) on 16 vCPUs (AMD EPYC).", "r²SCAN single point, 14 runs: from 14 s (50 atoms, 12 k-points, cell with vacuum) to 7.0 min (110 atoms, 56 k-points, cell with vacuum) on 16 vCPUs (AMD EPYC), summing to 23 min.", "r²SCAN single point, 6 runs: from 8 s (10 atoms, 112 k-points) to 25 s (50 atoms, 6 k-points, cell with vacuum) on 4 vCPUs, summing to 79 s.", "r²SCAN single point with band energies (70 atoms, 12 k-points, bands at 29 k-points, cell with vacuum): 97 s on 16 vCPUs (Intel Xeon).", "r²SCAN single point with band energies, 2 runs (10 atoms, bands at 1 k-point): 6 s (98 k-points) and 6 s (4×4×4 k-mesh) on 4 vCPUs (AMD EPYC).", "HSE06 single point (10 atoms, 98 k-points): 9 s on 16 vCPUs (Intel Xeon).", "HSE06 single point (50 atoms, 6 k-points, cell with vacuum): 5.8 min on 16 vCPUs (Intel Xeon).", "Together these used 13 vCPU-hours.", "These runs were for 5 cuts of its faces together."]}}